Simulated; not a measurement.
{"formula": "C13H22O2", "space_group": "Cc", "property": "spin–orbit splittings at the band edges", "method": {"name": "r²SCAN with spin–orbit coupling", "program": "dft", "known_error": "In our tests on 11 semiconductors with no atom heavier than tellurium, r²SCAN's split-off energies were typically 5% under the measured ones (in Carrier and Wei, arXiv:cond-mat/0403409), while its gaps are usually too narrow, and its spin splittings have had only one test against measurement (Sakano et al., arXiv:1205.3005)."}, "notes": ["The bands, and so the gap, were made self-consistent with spin–orbit coupling, with no atom moved.", "Coordinates of k are in the reciprocal axes of the conventional cell.", "The remaining notes are on the crystal's structure and ground state.", "In a crystal of molecules, the gap in r²SCAN+rVV10 was typically 35 to 45% narrower than by G₀W₀ in our tests."], "structure": {"cell": {"a": 13.855, "b": 10.389, "c": 8.937, "beta": 116.56}, "sites": [["C", "4a", 0, 0.0894, 0], ["C", "4a", -0.0014, 0.1469, 0.1486], ["C", "4a", 0.0831, 0.3306, 0.8449], ["C", "4a", 0.2522, 0.3996, 0.6095], ["C", "4a", 0.2613, 0.16, 0.6188], ["C", "4a", 0.265, 0.2805, 0.3755], ["C", "4a", 0.2909, 0.1584, 0.305], ["C", "4a", 0.3019, 0.2805, 0.5654], ["C", "4a", 0.4104, 0.131, 0.361], ["C", "4a", 0.4094, 0.2252, 0.0999], ["C", "4a", 0.4213, 0.2956, 0.6753], ["C", "4a", 0.468, 0.2225, 0.2916], ["C", "4a", 0.4857, 0.3592, 0.3543], ["H", "4a", 0.0245, -0.0117, 0.0172], ["H", "4a", 0.075, 0.1337, 0.2601], ["H", "4a", 0.0969, 0.4437, 0.6786], ["H", "4a", 0.124, 0.3384, 0.9817], ["H", "4a", 0.1287, 0.2631, 0.8064], ["H", "4a", 0.1098, 0.4381, 0.4279], ["H", "4a", 0.1738, 0.1515, 0.5472], ["H", "4a", 0.1773, 0.2931, 0.3152], ["H", "4a", 0.2485, 0.1627, 0.1682], ["H", "4a", 0.2557, 0.0751, 0.3378], ["H", "4a", 0.2807, 0.1653, 0.7515], ["H", "4a", 0.2784, 0.4869, 0.5688], ["H", "4a", 0.2824, 0.4049, 0.7456], ["H", "4a", 0.2984, 0.0727, 0.6004], ["H", "4a", 0.2978, 0.365, 0.3419], ["H", "4a", 0.3317, 0.2743, 0.054], ["H", "4a", 0.3957, 0.1274, 0.0492], ["H", "4a", 0.4179, 0.0345, 0.318], ["H", "4a", 0.4458, 0.264, 0.8034], ["H", "4a", 0.4542, 0.1286, 0.4974], ["H", "4a", 0.4583, 0.2762, 0.051], ["H", "4a", 0.4965, 0.4256, 0.2689], ["O", "4a", 0.0827, 0.4543, 0.7768], ["O", "4a", 0.1375, 0.3949, 0.5376]], "relaxed_in": "r²SCAN+rVV10", "starting_structure": "a measured one from the Crystallography Open Database"}, "values": {"r²SCAN_gap_without_the_coupling_eV": 4.04, "r²SCAN_gap_with_the_coupling_eV": 4.04, "valence_top_at": "zone-boundary point k = (1, 0, 0)", "conduction_bottom_at": "near k = (1, 0, −0.17)", "valence_spin_splitting_meV": 0, "valence_spin_splitting_coefficient_α_eV_Å": "under 0.05", "conduction_spin_splitting_meV": 0}, "ground_state": {"method": "r²SCAN+rVV10", "program": "dft", "energy_above_hull_meV_per_atom": 139, "magnetic_order": "none"}, "notes_on_the_results": {"notes": ["Without the coupling, neither edge is a threefold level that lies clear of the other bands, so no split-off energy is given.", "Spins at the valence edge: the band's two branches lie within 1 meV of each other. Near the zone-boundary point k = (1, 0, 0) they have no splitting that is linear in k, or one with a coefficient under 0.05 eV Å.", "Spins at the conduction edge: the band's two branches lie within 1 meV of each other. The edge lies 0.131 Å⁻¹ from the zone-boundary point k = (1, 0, 0), where time reversal makes them meet, and 1.6 meV lower than the band there. That is more than the splitting, so the edge has been moved by something else, and no linear coefficient describes it.", "The remaining notes are on the crystal's structure and ground state.", "Its volume ends 6% smaller than in the measured structure from which it began. The calculation leaves out thermal and zero-point expansion."]}, "run_times": {"this_property": ["r²SCAN single point, 2 runs (74 atoms): 6 s (18 k-points) and 34 s (72 k-points) on 16 vCPUs.", "r²SCAN single point with band energies, 3 runs (74 atoms, 18 k-points): from 17 s (bands at 27 k-points) to 28 s (bands at 68 k-points) on 16 vCPUs (AMD EPYC), summing to 68 s.", "r²SCAN+SOC single point with band energies (74 atoms, 18 k-points, with a search for the band edges over many further k-points): 2.0 min on 16 vCPUs (Intel Xeon).", "Together these used 62 vCPU-minutes."]}}